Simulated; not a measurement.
{"formula": "Fe4Co3", "space_group": "R-3m", "property": "plasma frequency and Fermi velocity", "method": {"name": "r²SCAN", "program": "The DFT code and BoltzTraP2 26.3.1", "known_error": "In our tests on 28 metals, its plasma frequencies missed the measured ones by 13% in the median and were mostly too high, most of all in the magnets Fe and FeSn, at 1.7 and 2.6 times the measured."}, "notes": ["BoltzTraP2 interpolated the bands from 5538 irreducible k-points. The sums over the Fermi surface are at 300 K, without spin–orbit coupling. The plasma frequency is Drude's, unscreened. All electrons are taken to have one mean free path λ, which isn't calculated. Correlations that make electrons heavier are left out.", "These are the figures of the magnetic order that is given, and can change much with that order.", "The remaining notes are on the crystal's structure and ground state.", "r²SCAN puts the magnetic metals Cr, Fe and Co too low in energy beside many of their compounds, so one that has been made can seem unstable, most of all where that element is among its competing phases.", "r²SCAN can give a metal moments that are too large, or that the real one lacks, and can choose the wrong order."], "caution": "The crystal's structure or ground state is in some doubt; see the notes after the results.", "values": {"plasma_frequency_eV": 6.68, "rms_fermi_velocity_1e5_m_per_s": 6.51, "resistivity_times_mean_free_path_1e-16_ohm_m2": 9.12, "lowest_plasma_frequency_eV": 6.53, "highest_plasma_frequency_eV": 6.75, "resistivity_times_mean_free_path_along_best_axis_1e-16_ohm_m2": 8.63, "resistivity_times_mean_free_path_along_worst_axis_1e-16_ohm_m2": 10.3, "spin_polarisation_of_current_percent": 72}, "structure": {"cell": {"a": 4.012, "c": 17.155}, "sites": [["Fe", "6c", 0, 0, 0.143], ["Fe", "6c", 0, 0, 0.4275], ["Co", "3a", 0, 0, 0], ["Co", "6c", 0, 0, 0.286]], "relaxed_in": "r²SCAN", "starting_structure": "a calculated one from the Alexandria database"}, "ground_state": {"method": "r²SCAN", "program": "dft", "energy_above_hull_meV_per_atom": 89, "magnetic_order": "ferromagnetic"}, "notes_on_the_results": {"notes": ["The plasma frequency is 6.75 eV in the ab plane and 6.53 along c, with a root mean square of 6.68.", "The resistivity times λ is 8.63 × 10⁻¹⁶ Ω m² in the ab plane and 10.3 along c, with a harmonic mean of 9.12.", "The mean plasma frequency is 6.19 eV for the majority spin and 2.51 eV for the minority spin, which add in squares. In these sums the two spins have 0.14 and 0.32 states per eV and atom, with root-mean-square velocities of 11.1 and 2.92 × 10⁵ m/s. With one relaxation time, the current's spin polarisation is 72%, in favour of the majority spin.", "The remaining notes are on the crystal's structure and ground state.", "Another structure of this formula, one from Alexandria in space group I4/mmm, lies 83 meV per atom below the crystal."]}, "run_times": {"this_property": ["r²SCAN single point with band energies, 23 runs (7 atoms, 1,323 k-points, spin-polarised): from 10 s (bands at 320 k-points) to 22 s (bands at 472 k-points) on 16 vCPUs (AMD EPYC), summing to 6.1 min.", "BoltzTraP2, band interpolation and Boltzmann transport, 4 runs (7 atoms, 10 bands): from 15 s (133 irreducible k-points) to 36 s (1,887 irreducible k-points) on 4 vCPUs (AMD EPYC), summing to 89 s.", "BoltzTraP2, band interpolation and Boltzmann transport (7 atoms, 10 bands, 5,538 irreducible k-points): 2.2 min on 32 vCPUs (Intel Xeon).", "Together these used 2.9 vCPU-hours."]}}